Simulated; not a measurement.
{"step": "AlH(CH3)F* → AlH(CH3)* + F*", "face": "RuAl(110)", "about": "Part of a network of reactions for the thermal atomic layer deposition of RuAl on itself. The slab was cut from the crystal at rev-vdW-DF2's lattice (a = 2.993 Å), and is 6.3 Å thick, with its lowest 50% of atoms held and Al and Ru outermost. In rev-vdW-DF2 its surface energy is 42% above that of the lowest face that was tried, (100), at chemical potentials midway between those of the film's equilibria with its two neighbouring solids. In rev-vdW-DF2's tests of this slab with Cl, CO and an adatom, a finer k-mesh than the energies' moved an energy of adsorption by up to 0.007 eV (0.4%), a wider cell (where the site was the same) by 0.01 eV (0.6%), and more held layers by 0.05 eV (2.7%), where the percentages are of those energies' mean size. The clean slab has no moment in rev-vdW-DF2, but r²SCAN+rVV10 has a magnetic state that is 1 meV an atom lower, which isn't used.", "method": "Plane-wave PAW DFT in our DFT code. rev-vdW-DF2 made the structures and vibrations, from starts that learned potentials proposed, and r²SCAN+rVV10, optB88-vdW and RPBE are single points on those structures. optB88-vdW is close kin to rev-vdW-DF2, so their agreement shows little, and RPBE has no dispersion, so it binds large fragments too weakly. A star marks what is adsorbed. Each fragment is alone in its cell on a clean face, where a film that grows is crowded and rough. Energies are electronic, with no zero-point energy unless they say so. The slab is Al32Ru32, with its lowest 32 atoms held, in a cell of 1.01 nm² by 25 Å, with a dipole correction. Its k-mesh is 2×2 shifted for structures and 3×3 for energies, which are extrapolated from a Gaussian smearing of 0.2 eV. Each energy had a search for lower electronic states. rev-vdW-DF2's also tested for a magnet, and the other methods have spin only where it found one. Wavenumbers are with the slab held still, so by the reduced mass the stretch of a bond to one of its atoms is too low, by up to about half where that atom is much the lighter. Reactants and products are each at their lowest found, and apart, from runs that aren't among those timed here. Free molecules and solids were relaxed in rev-vdW-DF2 too, in cells and meshes of their own, and each method has one cutoff for them and the slab. Atoms count as bonded within 1.22 times the sum of their covalent radii plus 0.1 Å, and hollows of different stacking aren't told apart.", "search": "The learned potential PET-MAD began 18 scans and 40 guesses with the bonds half made, and refined the lowest, which it also tried at 24 other places. Another learned potential climbed from 32 copies of the lowest tops. DFT tried 1 of the lowest paths, and a lower one may exist. Moves between sites and conformers are taken to be faster than the step. One calculator jumped between all these structures, which is the likely cause of any warning on its trajectory's energy.", "known_errors": ["Against 15 barriers of small molecules on Ru, Rh, Ir and NiAl, derived from measurements (three are those of functionals that match molecular beams, one of them RPBE), the mean absolute error was 0.41 eV (46% of the mean size) in rev-vdW-DF2, 0.50 (55%) in r²SCAN+rVV10, 0.35 (39%) in optB88-vdW and 0.16 (18%) in RPBE. On average rev-vdW-DF2 put the 7 from the gas 0.56 eV (77%) too low, the 5 splittings on the surface 0.29 eV (31%) too low and the 3 recombinations 0.28 eV (22%) too high. In rev-vdW-DF2, 29 differences between them of over 0.2 eV (0.87 on average) were 58% off, and 86% had the right sign. So rev-vdW-DF2 missed our pass mark (0.2 eV and 25%, with differences under 50% off and 85% right in sign). RPBE met it. Trends between faces are barely tested. No measured case had a halogen, a precursor or a large ligand, or was on Mo or a silicide.", "In all 26 whole reactions that were checked against tabulated enthalpies (of metal halides, carbonyls and RuO₄), all four methods put the way from the gaseous precursor to the film too far uphill, by a mean 1.6 to 1.9 eV a molecule (47% to 57% of the mean size). Their spread doesn't show this error, and how it's shared among the steps is unknown.", "A random 162 steps were searched again on PET-MAD alone, about three times as hard and from another seed. In rev-vdW-DF2 its top was over 0.1 eV lower (about 14% of a typical barrier) in 24, and that much higher in 11. Only 10 of the lower ones were converged saddles that lead to the products, and those were at most 0.5 eV lower.", "As a test of the program alone, VASP made r²SCAN+rVV10 single points on the same structures for 1099 steps of smaller fragments without spin. Its barriers differed from our DFT code's by a mean 0.004 eV (0.6% of their mean size), and by at most 0.03."], "outcome": "The top is a saddle that was converged on DFT's forces, with a negative curvature along its mode. DFT relaxations from its two sides gave the structures before and after it. Those could stop at 0.05 eV/Å, so either may be a shelf and no true minimum.", "top_above_the_reactants_eV": {"rev-vdW-DF2": 0.44, "r²SCAN+rVV10": 0.37, "optB88-vdW": 0.45, "RPBE": 0.45, "range": "0.08 eV, 19% of their mean size (0.08 eV without RPBE)"}, "top_above_the_free_molecule_eV": {"rev-vdW-DF2": -2.34, "r²SCAN+rVV10": -2.75, "optB88-vdW": -2.27, "RPBE": -1.63, "range": "1.12 eV, 50% of their mean size (0.48 eV without RPBE)", "signs": "agree"}, "reaction_energy_eV": {"rev-vdW-DF2": 0.5, "r²SCAN+rVV10": 0.51, "optB88-vdW": 0.52, "RPBE": 0.54, "range": "0.04 eV, 8% of their mean size (0.02 eV without RPBE)", "signs": "agree"}, "rates": {"about": "By transition-state theory, at kT/h over the highest in free energy of the top and the two sides, with no tunnelling, diffusion or count of equivalent paths. Where two fragments meet, a constant is per site, and is to be multiplied by both coverages. The adsorbate's atoms vibrate harmonically on a rigid slab, with imaginary modes and those under 50 cm⁻¹ raised to that, which understates the entropy of what is loosely bound.", "°C": [200, 300, 400], "forward": {"rev-vdW-DF2_zero_point_change_to_the_top_eV": -0.03, "rev-vdW-DF2_prefactor_over_the_top_at_300_°C_per_s": "1.5e+13", "log10_rate_constant_per_s": {"rev-vdW-DF2": [8.5, 9.5, 10.1], "r²SCAN+rVV10": [8.4, 9.4, 10.1], "optB88-vdW": [8.2, 9.3, 10.0], "RPBE": [8.1, 9.2, 9.9], "range": [0.4, 0.3, 0.2], "range_without_RPBE": [0.3, 0.2, 0.1]}}, "backward": {"rev-vdW-DF2_zero_point_change_to_the_top_eV": 0.0, "rev-vdW-DF2_prefactor_over_the_top_at_300_°C_per_s": "4.1e+12", "log10_rate_constant_per_s": {"rev-vdW-DF2": [13.0, 13.1, 13.1], "r²SCAN+rVV10": [13.0, 13.1, 13.1], "optB88-vdW": [13.0, 13.1, 13.1], "RPBE": [13.0, 13.1, 13.1], "range": [0.0, 0.0, 0.0], "range_without_RPBE": [0.0, 0.0, 0.0]}}, "from_the_gas": {"about": "Of an ideal gas that is trapped at every collision, and then either leaves or takes this step, on 15 sites a nm².", "collisions_per_site_and_s_at_10_Pa": [10000.0, 9300.0, 8600.0], "log10_chance_per_collision": {"rev-vdW-DF2": [0.0, 0.0, 0.0], "r²SCAN+rVV10": [0.0, 0.0, 0.0], "optB88-vdW": [0.0, 0.0, 0.0], "RPBE": [0.0, 0.0, 0.0], "range": [0.0, 0.0, 0.0], "range_without_RPBE": [0.0, 0.0, 0.0]}}}, "in_rev-vdW-DF2": {"apart": {"AlH(CH3)F*": "Al to 2 Al and 2 Ru; F to 1 Al; H to 1 Ru", "AlH(CH3)*": "Al to 2 Al and 2 Ru; H to 1 Ru", "F*": "F to 2 Al"}, "along_the_path": {"before": {"eV_against_the_top_on_the_structures_mesh": -0.43, "parting_Al1–F6_Å": 1.83, "bonded": "Al to 2 Al and 2 Ru; F to 1 Al; H to 1 Ru"}, "top": {"eV_against_the_top_on_the_structures_mesh": 0.0, "parting_Al1–F6_Å": 2.81, "bonded": "Al to 2 Al and 2 Ru; F to 1 Al; H to 1 Ru"}, "after": {"eV_against_the_top_on_the_structures_mesh": 0.0, "parting_Al1–F6_Å": 2.98, "bonded": "Al to 2 Al and 2 Ru; F to 1 Al; H to 1 Ru"}}, "at_the_top": {"bonds_to_the_slab_Å": {"Al1–Ru(s)": [2.46, 2.51], "Al1–Al(s)": [2.79, 2.88], "F6–Al(s)": [1.79], "H7–Ru(s)": [1.67]}, "own_bonds_Å": {"Al1–C2": 1.95, "C2–H3": 1.1, "C2–H4": 1.1, "C2–H5": 1.1, "Al1–H7": 1.97}, "bader_charge_e": -0.01, "bader_charges_e": {"Al1": 1.9, "C2": -0.73, "H3": 0.01, "H4": 0.01, "H5": 0.02, "F6": -0.87, "H7": -0.35}, "work_function_eV": {"clean": 4.91, "with_it": 4.87}, "d_band_centre_of_the_bonded_atoms_when_clean_eV": -0.83, "largest_move_of_a_slab_atom_Å": 0.13, "wavenumbers_cm-1": "55i 48 62 83 84 168 188 243 270 439 629 633 644 673 1164 1389 1398 1747 2936 3014 3026", "structure_Å": "Al1 0.00 0.00 1.95; C2 0.09 0.24 3.88; H3 -0.85 0.68 4.26; H4 0.92 0.90 4.17; H5 0.23 -0.73 4.37; F6 2.20 -1.72 1.63; H7 -0.92 -1.72 1.68; Al(s) 1.65 -1.17 0.03; Al(s) -1.71 1.21 -0.03; Ru(s) 0.90 1.31 0.00; Ru(s) -0.94 -1.28 0.07"}}, "notes": ["No barrier was sought between the gas and its adsorbed state.", "In rev-vdW-DF2, r²SCAN+rVV10, optB88-vdW, RPBE the top lies below the reactants or the products, so the barrier is only the rise to the higher of those."], "run_times": ["a search for a fragment's poses with the learned potential PET-MAD (71 atoms): 463 s on 16 vCPUs (AMD EPYC).", "a search for a step's saddles with the learned potential PET-MAD (71 atoms): 991 s on 16 vCPUs (Intel Xeon).", "rev-vdW-DF2 search for a saddle and its ends in our DFT code, with the learned potential PET-MAD choosing the steps (71 atoms): 287 s on 16 vCPUs (Intel Xeon).", "rev-vdW-DF2 relaxation of a slab in our DFT code (64 atoms): 22 s on 16 vCPUs (AMD EPYC).", "rev-vdW-DF2 single point on a slab in our DFT code, with a search for lower electronic states, 3 runs (64 to 71 atoms): 15 to 615 s each on 16 vCPUs (AMD EPYC, Intel Xeon).", "r²SCAN+rVV10 single point on a slab in our DFT code, with a search for lower electronic states, 2 runs (64 to 71 atoms): 107 to 202 s each on 16 vCPUs (AMD EPYC, Intel Xeon).", "optB88-vdW single point on a slab in our DFT code, with a search for lower electronic states, 2 runs (64 to 71 atoms): 29 to 53 s each on 16 vCPUs (AMD EPYC).", "RPBE single point on a slab in our DFT code, with a search for lower electronic states, 2 runs (64 to 71 atoms): 24 to 35 s each on 16 vCPUs (AMD EPYC).", "searches for saddles and their ends with a learned potential, and not DFT (71 atoms): 23 s on one shared H100.", "rev-vdW-DF2 force constants of an adsorbate by finite differences in our DFT code, 2 runs (71 atoms): 338 to 440 s each on 16 vCPUs (Intel Xeon)."]}